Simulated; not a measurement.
{"formula": "C4H5N2O3P", "space_group": "P2_1/c", "property": "effective masses", "method": {"name": "r²SCAN+rVV10 without spin–orbit coupling or phonons, as the bare bands' conductivity masses, averaged over each edge's carriers at 300 K", "program": "The DFT code and BoltzTraP2 26.3.1"}, "notes": ["A carrier's mass is the harmonic mean over directions.", "The distance to the next band is the least at one k-point, among the states within 0.1 eV of the edge.", "Values are capped at 50 mₑ. A heavier mass is only rough, and the interpolation's noise can make it far too light.", "The remaining notes are on the crystal's structure and ground state.", "In a crystal of molecules, the gap in r²SCAN+rVV10 was typically 35 to 45% narrower than by G₀W₀ in our tests."], "caution": "Some of these results are doubtful; see the notes after them.", "structure": {"cell": {"a": 7.648, "b": 11.237, "c": 7.143, "beta": 90.06}, "sites": [["C", "4e", -0.0028, 0.1884, 0.2844], ["C", "4e", 0.0493, 0.6927, 0.7359], ["C", "4e", 0.2264, 0.1353, 0.846], ["C", "4e", 0.2731, 0.2459, 0.3727], ["H", "4e", 0.0928, 0.6157, 0.241], ["H", "4e", 0.2123, 0.037, 0.3903], ["H", "4e", 0.3207, 0.0649, 0.8692], ["H", "4e", 0.3545, 0.6515, 0.5038], ["H", "4e", 0.4024, 0.2203, 0.4201], ["P", "4e", 0.271, 0.6482, 0.7933], ["O", "4e", 0.2602, 0.5471, 0.9382], ["O", "4e", 0.3443, 0.591, 0.6101], ["O", "4e", 0.3716, 0.7459, 0.3578], ["N", "4e", 0.0656, 0.1045, 0.7947], ["N", "4e", 0.1582, 0.1591, 0.3416]], "relaxed_in": "r²SCAN+rVV10", "starting_structure": "a measured one from the Crystallography Open Database"}, "values": {"electron_mass_mₑ": 3.6, "electron_masses_by_direction_mₑ": {"at 23° from c": 2.5, "at 23° from the normal to the bc plane": 3.5, "along b": 6.7}, "electron_density_of_states_mass_mₑ": 3.3, "effective_density_of_conduction_states_at_300_K_per_cm3": 1.5e+20, "conduction_bottom_at": "Γ", "distance_to_the_next_conduction_band_eV": 0.0, "hole_mass_mₑ": 4.3, "hole_masses_by_direction_mₑ": {"along b": 1.8, "at 30° from the normal to the bc plane": 8.1, "at 30° from c": "over 50"}, "hole_density_of_states_mass_mₑ": 6.9, "effective_density_of_valence_states_at_300_K_per_cm3": 4.6e+20, "valence_top_at": "Γ", "distance_to_the_next_valence_band_eV": 0.0}, "ground_state": {"method": "r²SCAN+rVV10", "program": "dft", "energy_above_hull_meV_per_atom": 256, "magnetic_order": "none"}, "notes_on_the_results": {"notes": ["Holes, whose edge lies at Γ: 1.78 mₑ along b, 8.10 at 30° from the normal to the bc plane and 50 at 30° from c, with a harmonic mean of 4.25. Their density-of-states mass, with all bands and valleys, is 6.92 mₑ. At the edge's own wavevector, the next band lies 0.16 eV lower. Among the states within 0.1 eV of the edge, that vertical distance falls to zero.", "The remaining notes are on the crystal's structure and ground state.", "Its volume ends 6% smaller than in the measured structure from which it began. The calculation leaves out thermal and zero-point expansion."], "on_the_method": {"known_error": "We have no test on crystals of molecules or on bands as narrow as its electrons' and holes', whose masses depend strongly on the functional, and whose real carriers often hop as small polarons."}}, "run_times": {"this_property": ["r²SCAN+rVV10 single point with band energies, 7 runs (60 atoms, 18 k-points): from 24 s (bands at 1 k-point) to 3.1 min (bands at 320 k-points) on 16 vCPUs, summing to 10 min.", "BoltzTraP2, band interpolation and Boltzmann transport (60 atoms, 8 bands, 513 irreducible k-points): 13 s on 4 vCPUs (AMD EPYC).", "Together these used 2.7 vCPU-hours."]}}